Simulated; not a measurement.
{"material": "amorphous SiO₂/largely crystalline HfO₂ with an oxide layer of 75% Ac and 25% Gd", "family": "dipole layers between amorphous silica and largely crystalline hafnia", "design": {"dopant": "Gd", "codopant": "Ac", "share": 75}, "added_cations_1e14_per_cm2": {"Ac": 5.44, "Gd": 1.81}, "method": "Learned potentials made this structure. NEP89 quenched the two films, and PET-MAD relaxed them, and then, with every mass set to 25 u, melted the middle of the stack at 5000 K, held it at 3200 K for 4.5 ps, cooled it to 1400 K in 9 ps and then to 100 K, and relaxed it. r²SCAN in VASP at 420 eV (PAW, Γ point, dipole correction) then relaxed it for up to 12 steps, towards 0.12 eV/Å. Atoms tagged 0 stayed where the potentials put them, and those tagged 2 moved as one body. A threshold shift is the vacuum step of a blank, which is the same stack with a layer of HfO₂, less this stack's. The learned potential is poor for open 4f shells, so it melted Y in place of Gd, and only the DFT relaxation tells the two apart. There Gd is trivalent, with its 4f electrons held in the core, so their levels are left out of the gap. Our DFT code has no PAW file of Eu, Gd or Yb with 4f in the core, so VASP calculated these cells. The undoped ones are our DFT code's.", "check_against_measurements": "This method missed its check: for six elements, differences between mean shifts were 0.32 V off, where 0.25 was allowed and predicting no change gives 0.44. That supports a large change's direction, and not its size. The other quantities are unchecked. No measured shift was compared for Ac. Measured with Gd alone, in other stacks: about −0.35 V from a cap of unknown dose, though +0.11 V without the gate's silicon overlayer (Caraveo-Frescas et al., Applied Physics Letters, 2012).", "limits": "There is no silicon channel, gate metal or fixed charge, and the layer was put at the interface by hand. The potentials have no explicit long-range electrostatics. PET-MAD's energies favour large dipoles more than r²SCAN's do, so it probably exaggerates differences between layers. The slab's free faces can set its gap. The melt's height is fixed by an assumed volume for each oxide, which the added thickness mostly repeats.", "note": "This is one small glass. Its step scatters from glass to glass by 0.6 to 1.2 V, depending on the layer, so only the mean of many is a prediction. A state's shares are of its weight inside VASP's PAW spheres, and another division would give other shares.", "zero_of_the_shifts": "The blank only adds HfO₂ to HfO₂, which should shift nothing, yet its vacuum step lies 0.26 ± 0.05 V from that of the stack with no layer, for an unknown cause. So the zero of these shifts is unsure by about that much, and those from the blank were mostly more negative than the measured ones.", "threshold_shift_of_all_cells_V": {"mean": -0.62, "standard_error": 0.065, "cells": 128, "mean_from_the_stack_with_no_layer": -0.355}, "r2SCAN": {"vacuum_step_hafnia_less_silica_eV": -0.964, "slab_gap_eV": 3.686, "highest_filled_state_shares": {"Si": 0.0, "O": 0.78, "Hf": 0.03, "Ac": 0.18, "Gd": 0.0}, "lowest_empty_state_shares": {"Si": 0.0, "O": 0.14, "Hf": 0.86, "Ac": 0.0, "Gd": 0.0}, "threshold_shift_V": -0.576, "largest_force_left_eV_per_angstrom": 0.131, "dopants": {"Ac": {"effective_coordination_number": 5.6, "oxygen_bond_angstrom": 2.527, "share_of_its_oxygens_on_Si": 0.65, "share_of_its_oxygens_on_Hf": 0.35}, "Gd": {"effective_coordination_number": 5.27, "oxygen_bond_angstrom": 2.301, "share_of_its_oxygens_on_Si": 0.9, "share_of_its_oxygens_on_Hf": 0.2}}, "Si_O_Si_bridges": 37, "oxygens_on_one_Si": 21, "O_O_bonds": 0}, "structure_from_the_learned_potentials": {"cell_angstrom": [10.5, 10.5, 30.0], "elements": "Si O Si O O O O Si Si Si O Si Si O O O O O Si O O O Si Si O O Si O O Si Si O Si O O O O O Si O O Si O O O O O Si Si O O O O Si Si O O O O O O Si Si O O O O Si O Si O O O Hf Hf O Hf Hf O Hf Hf O O O O O O O O O Hf Hf Hf O O O O O O O Hf Hf Hf Hf O O O O Hf O O O Hf O O Hf O O O O O Hf O O O O O Hf O O O O Hf O Hf Hf Hf Hf O O O O O Hf Ac O O O Gd Ac O Ac O Ac O O O O Ac O O Gd Ac O", "tags": "11111001000011011001110101010110000100111000010100101100000111001011101122211121121121111122211112121112121211111212221211212212111211111211122111111111111111111111", "positions_angstrom": [[5.497, 8.658, 17.548], [0.71, 10.37, 12.354], [0.44, 6.637, 12.954], [0.265, 6.149, 16.501], [6.943, 0.472, 9.456], [4.228, 0.771, 6.142], [3.615, 0.023, 8.496], [10.271, 7.11, 10.157], [8.544, 1.323, 6.257], [1.654, 8.799, 6.762], [7.317, 7.693, 6.239], [6.32, 3.353, 6.294], [7.512, 6.345, 10.076], [8.227, 5.053, 10.814], [10.498, 6.438, 8.683], [6.314, 6.831, 11.007], [1.186, 5.458, 13.774], [3.289, 8.769, 6.593], [4.272, 9.977, 7.111], [6.992, 8.364, 17.07], [8.226, 10.392, 14.659], [6.634, 8.498, 13.342], [1.027, 1.058, 5.973], [6.329, 2.052, 9.334], [3.034, 5.487, 8.158], [4.979, 2.035, 10.185], [7.544, 6.204, 6.881], [8.695, 7.434, 10.232], [8.376, 9.32, 8.122], [4.824, 3.914, 14.654], [8.609, 3.474, 11.129], [3.107, 3.1, 7.268], [0.102, 6.146, 7.103], [7.594, 2.522, 5.709], [7.888, 10.376, 5.842], [10.061, 2.929, 10.632], [9.104, 5.886, 6.574], [1.35, 9.315, 8.303], [1.141, 2.645, 10.386], [9.594, 0.249, 10.188], [0.341, 8.56, 10.605], [2.081, 4.222, 7.803], [1.308, 1.248, 7.578], [0.946, 4.78, 6.796], [2.177, 1.953, 5.195], [0.353, 6.177, 11.36], [8.712, 1.345, 7.902], [2.058, 9.477, 12.798], [7.343, 9.203, 6.842], [6.665, 4.953, 6.301], [2.611, 10.256, 14.063], [1.139, 9.95, 5.715], [1.468, 7.94, 13.186], [3.773, 6.069, 9.462], [8.544, 0.18, 9.026], [5.803, 9.532, 7.234], [6.145, 2.661, 7.772], [0.892, 7.412, 6.453], [7.179, 6.339, 8.46], [7.486, 2.813, 10.172], [1.496, 3.678, 9.195], [10.075, 9.762, 11.391], [2.012, 0.276, 8.69], [4.918, 3.121, 5.457], [1.951, 2.942, 11.745], [10.025, 1.533, 5.613], [1.654, 1.106, 10.02], [7.531, 9.852, 13.292], [4.023, 5.059, 10.625], [3.613, 2.255, 5.968], [4.097, 7.582, 9.465], [8.737, 9.463, 12.219], [2.06, 9.715, 22.956], [9.066, 8.044, 24.087], [0.326, 5.607, 22.478], [0.25, 6.379, 20.457], [9.076, 2.726, 21.867], [9.29, 2.696, 17.692], [9.075, 4.618, 22.984], [3.94, 5.549, 18.597], [7.344, 6.124, 17.746], [7.316, 6.799, 24.214], [5.339, 7.223, 18.49], [7.374, 1.168, 21.661], [5.564, 1.652, 23.661], [5.605, 1.755, 19.875], [9.087, 1.913, 19.848], [8.696, 4.653, 18.14], [3.872, 3.63, 19.003], [2.797, 4.797, 17.1], [3.807, 0.316, 23.494], [7.308, 0.316, 23.505], [5.563, 8.052, 24.08], [9.066, 7.218, 18.457], [3.826, 3.646, 21.576], [2.094, 1.824, 19.882], [9.066, 9.906, 19.156], [3.818, 9.238, 24.797], [7.725, 6.144, 15.859], [9.066, 1.648, 23.677], [3.782, 0.413, 19.741], [5.492, 2.722, 17.927], [5.653, 7.951, 20.456], [3.826, 5.61, 22.477], [3.884, 6.262, 20.522], [2.065, 1.652, 23.659], [7.274, 6.523, 20.461], [2.055, 7.145, 22.28], [2.201, 2.913, 17.922], [3.833, 1.11, 21.657], [0.499, 3.798, 18.44], [0.332, 8.966, 20.661], [2.054, 2.707, 21.878], [5.576, 4.624, 22.974], [2.106, 9.841, 19.085], [0.305, 0.314, 23.504], [5.557, 7.144, 22.274], [3.816, 6.797, 24.217], [8.603, 3.252, 12.734], [0.312, 9.234, 24.805], [3.447, 3.389, 13.968], [0.336, 0.398, 19.7], [7.306, 9.237, 24.805], [5.838, 4.748, 17.98], [2.075, 4.622, 22.975], [0.316, 6.793, 24.224], [7.318, 3.712, 21.426], [7.331, 5.608, 22.476], [0.325, 3.699, 21.454], [0.338, 1.262, 17.85], [0.994, 8.669, 16.066], [5.565, 9.717, 22.945], [7.449, 0.568, 19.682], [1.898, 2.369, 16.05], [0.096, 5.762, 18.378], [9.01, 8.029, 20.338], [5.584, 2.718, 21.888], [2.062, 8.047, 24.085], [3.871, 1.394, 17.848], [2.14, 6.824, 18.612], [0.3, 1.142, 21.662], [9.069, 7.141, 22.279], [9.06, 9.711, 22.959], [2.056, 7.95, 20.304], [5.309, 9.161, 10.921], [5.902, 3.676, 13.379], [3.202, 9.323, 11.687], [9.485, 6.954, 13.583], [7.46, 2.123, 14.319], [2.41, 6.732, 15.606], [6.643, 0.596, 12.759], [9.262, 8.27, 15.869], [7.343, 1.808, 17.902], [7.067, 6.131, 13.523], [9.144, 2.729, 15.711], [3.866, 8.964, 20.64], [5.497, 2.904, 15.81], [4.832, 5.507, 14.923], [0.926, 3.105, 14.084], [5.517, 9.8, 18.766], [4.221, 8.695, 16.6], [4.16, 3.247, 11.785], [2.403, 10.436, 16.349], [7.242, 9.144, 20.654]]}, "structure_after_r2SCAN": {"cell_angstrom": [10.5, 10.5, 30.0], "elements": "Si O Si O O O O Si Si Si O Si Si O O O O O Si O O O Si Si O O Si O O Si Si O Si O O O O O Si O O Si O O O O O Si Si O O O O Si Si O O O O O O Si Si O O O O Si O Si O O O Hf Hf O Hf Hf O Hf Hf O O O O O O O O O Hf Hf Hf O O O O O O O Hf Hf Hf Hf O O O O Hf O O O Hf O O Hf O O O O O Hf O O O O O Hf O O O O Hf O Hf Hf Hf Hf O O O O O Hf Ac O O O Gd Ac O Ac O Ac O O O O Ac O O Gd Ac O", "tags": "11111001000011011001110101010110000100111000010100101100000111001011101122211121121121111122211112121112121211111212221211212212111211111211122111111111111111111111", "positions_angstrom": [[5.662, 8.749, 17.375], [0.681, 10.367, 12.364], [0.487, 6.684, 12.86], [0.366, 6.274, 16.336], [6.945, 0.479, 9.442], [4.228, 0.771, 6.142], [3.615, 0.023, 8.496], [10.251, 7.128, 10.135], [8.544, 1.323, 6.257], [1.654, 8.799, 6.762], [7.317, 7.693, 6.239], [6.32, 3.353, 6.294], [7.495, 6.366, 10.072], [8.213, 5.073, 10.805], [10.498, 6.438, 8.683], [6.302, 6.858, 10.996], [1.237, 5.527, 13.691], [3.289, 8.769, 6.593], [4.272, 9.977, 7.111], [7.195, 8.464, 17.039], [8.142, 10.429, 14.606], [6.504, 8.61, 13.213], [1.027, 1.058, 5.973], [6.315, 2.046, 9.327], [3.034, 5.487, 8.158], [4.936, 1.998, 10.12], [7.544, 6.204, 6.881], [8.678, 7.453, 10.201], [8.376, 9.32, 8.122], [4.853, 4.015, 14.552], [8.59, 3.495, 11.099], [3.107, 3.1, 7.268], [0.102, 6.146, 7.103], [7.594, 2.522, 5.709], [7.888, 10.376, 5.842], [10.019, 2.935, 10.564], [9.104, 5.886, 6.574], [1.35, 9.315, 8.303], [1.102, 2.657, 10.356], [9.595, 0.274, 10.177], [0.291, 8.584, 10.596], [2.081, 4.222, 7.803], [1.308, 1.248, 7.578], [0.946, 4.78, 6.796], [2.177, 1.953, 5.195], [0.371, 6.171, 11.289], [8.712, 1.345, 7.902], [2.094, 9.476, 12.575], [7.343, 9.203, 6.842], [6.665, 4.953, 6.301], [2.896, 10.175, 13.752], [1.139, 9.95, 5.715], [1.553, 7.95, 13.031], [3.82, 6.128, 9.402], [8.544, 0.18, 9.026], [5.803, 9.532, 7.234], [6.145, 2.661, 7.772], [0.892, 7.412, 6.453], [7.179, 6.339, 8.46], [7.436, 2.84, 10.176], [1.471, 3.68, 9.169], [10.033, 9.781, 11.391], [2.012, 0.276, 8.69], [4.918, 3.121, 5.457], [1.923, 2.979, 11.698], [10.025, 1.533, 5.613], [1.616, 1.125, 9.996], [7.444, 9.933, 13.226], [4.014, 5.147, 10.604], [3.613, 2.255, 5.968], [4.244, 7.606, 9.277], [8.666, 9.528, 12.173], [2.188, 9.783, 22.709], [9.194, 8.112, 23.84], [0.455, 5.675, 22.231], [0.418, 6.426, 20.262], [9.203, 2.797, 21.64], [9.402, 2.8, 17.574], [9.203, 4.686, 22.737], [4.06, 5.609, 18.388], [7.479, 6.216, 17.668], [7.444, 6.867, 23.967], [5.423, 7.314, 18.288], [7.499, 1.24, 21.441], [5.692, 1.72, 23.414], [5.734, 1.853, 19.698], [9.185, 2.014, 19.655], [8.836, 4.748, 18.0], [3.979, 3.713, 18.829], [2.895, 4.851, 16.933], [3.935, 0.384, 23.246], [7.436, 0.384, 23.258], [5.691, 8.12, 23.833], [9.241, 7.305, 18.302], [3.955, 3.713, 21.373], [2.217, 1.903, 19.685], [9.196, 10.012, 19.004], [3.946, 9.306, 24.55], [7.792, 6.227, 15.787], [9.194, 1.716, 23.43], [3.896, 0.488, 19.521], [5.606, 2.823, 17.787], [5.768, 8.038, 20.231], [3.955, 5.678, 22.23], [4.006, 6.331, 20.301], [2.193, 1.72, 23.412], [7.386, 6.601, 20.207], [2.183, 7.213, 22.033], [2.314, 2.992, 17.72], [3.955, 1.179, 21.431], [0.624, 3.884, 18.238], [0.471, 9.024, 20.428], [2.187, 2.777, 21.649], [5.705, 4.692, 22.727], [2.24, 9.925, 18.89], [0.434, 0.382, 23.257], [5.685, 7.212, 22.027], [3.944, 6.865, 23.97], [8.649, 3.272, 12.701], [0.44, 9.302, 24.558], [3.477, 3.492, 13.891], [0.487, 0.47, 19.475], [7.434, 9.305, 24.558], [5.972, 4.824, 17.866], [2.204, 4.69, 22.728], [0.445, 6.861, 23.976], [7.445, 3.786, 21.211], [7.459, 5.676, 22.229], [0.452, 3.755, 21.249], [0.432, 1.37, 17.69], [1.157, 8.833, 15.91], [5.693, 9.785, 22.698], [7.563, 0.649, 19.469], [1.991, 2.416, 15.887], [0.242, 5.843, 18.186], [9.138, 8.145, 20.126], [5.711, 2.791, 21.664], [2.19, 8.115, 23.838], [4.003, 1.484, 17.682], [2.27, 6.899, 18.408], [0.42, 1.2, 21.431], [9.197, 7.209, 22.032], [9.188, 9.779, 22.712], [2.192, 8.023, 20.074], [5.27, 9.261, 10.885], [5.935, 3.792, 13.287], [3.018, 9.357, 11.28], [9.536, 7.06, 13.458], [7.456, 2.186, 14.292], [2.544, 6.858, 15.414], [6.615, 0.714, 12.68], [9.406, 8.359, 15.736], [7.447, 1.882, 17.721], [7.069, 6.214, 13.449], [9.248, 2.792, 15.607], [3.991, 9.037, 20.435], [5.545, 3.01, 15.705], [4.883, 5.607, 14.845], [0.865, 3.205, 13.993], [5.633, 9.9, 18.595], [4.46, 8.811, 16.345], [4.156, 3.289, 11.722], [2.667, 10.55, 16.035], [7.357, 9.219, 20.44]]}, "run_times": ["melt and quench of 2 cells with the learned potential PET-MAD, 64 runs (164 atoms): 2,941 to 5,178 s each on 4 vCPUs (AMD EPYC, Intel Xeon).", "r²SCAN relaxation in VASP, 128 runs (164 atoms): 1,108 to 4,688 s each on 16 vCPUs (AMD EPYC, Intel Xeon).", "HSE06 single point in VASP, 4 runs (164 atoms): 1,620 to 2,258 s each on 16 vCPUs (AMD EPYC, Intel Xeon)."]}